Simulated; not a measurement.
{"formula": "K3Ce2PaTe6", "space_group": "C2/m", "property": "a calculation that gave no result", "of": {"calculation": "a calculation of field gradients", "settings": {"element": "K", "spin_orbit": false}}, "method": {"name": "a calculation of field gradients, for the crystal as relaxed in r²SCAN+rVV10", "program": "dft"}, "notes": ["The remaining notes are on the crystal's structure and ground state.", "Few compounds of Pa have been made, so a missing competing phase is likelier than usual.", "r²SCAN leaves the 4f electron of trivalent Ce at the Fermi level, which can make an insulator a metal. A partly filled 4f shell has several states in r²SCAN, and a calculation can end in one that is up to 0.1 eV per atom above the lowest.", "A partly filled 5f shell has several states in r²SCAN, and a calculation can end in one that is up to 0.1 eV per atom above the lowest, with another gap and another ranking of the magnetic orders. In our tests, r²SCAN's volumes for metals with moments on uranium, plutonium or americium ran from 6% too small to 15% too large.", "The ground state's moments on protactinium are the spins alone, without the orbital moments that spin–orbit coupling brings. The real moments on protactinium, and their order, may be quite different, and in many such metals they vanish.", "DFT can miss strong correlation in the 5f bands of protactinium, so the real states at the Fermi level may be quite different.", "r²SCAN+rVV10 can give a metal moments that are too large, or that the real one lacks, and can choose the wrong order."], "caution": "The crystal's structure or ground state is in some doubt; see the notes after the results.", "structure": {"cell": {"a": 7.995, "b": 13.852, "c": 8.522, "beta": 108.21}, "sites": [["K", "2a", 0, 0, 0], ["K", "4g", 0, 0.3312, 0], ["Ce", "4h", 0, 0.1658, 0.5], ["Pa", "2d", 0, 0.5, 0.5], ["Te", "4i", 0.247, 0, 0.72], ["Te", "8j", 0.2363, 0.3362, 0.7188]], "relaxed_in": "r²SCAN+rVV10", "starting_structure": "a calculated one from the Alexandria database"}, "ground_state": {"method": "r²SCAN+rVV10", "program": "dft", "energy_above_hull_meV_per_atom": 13, "magnetic_order": "ferromagnetic", "kind_of_order_is_decided_in_this_method": false}, "notes_on_the_results": {"notes": ["It was stopped before it finished.", "The remaining notes are on the crystal's structure and ground state.", "The magnetic order is undecided, since an order that lay near or below parallel spins in rougher runs has no final run on this structure.", "A distortion to a lower symmetry shifts atoms by up to 0.01 Å, which is averaged out in the structure that is given."]}, "run_times": {"this_calculation": ["r²SCAN+rVV10 single point with electric field gradients, with its SCF unconverged, 2 runs (24 atoms, 224 k-points, spin-polarised): 28 to 54 min each on 32 vCPUs (Intel Xeon).", "r²SCAN+rVV10 single point with electric field gradients, with its SCF unconverged, 2 runs (24 atoms, 120 k-points, spin-polarised): 36 to 49 min each on 16 vCPUs (Intel Xeon).", "r²SCAN+rVV10 single point with electric field gradients, out of memory (24 atoms, 224 k-points, spin-polarised): 3 s on 32 vCPUs (Intel Xeon).", "Together these used 66 vCPU-hours."]}}